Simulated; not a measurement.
{"formula": "Ba3InP3", "space_group": "Cmce", "property": "spin–orbit splittings at the band edges", "method": {"name": "r²SCAN with spin–orbit coupling", "program": "dft", "known_error": "In our tests on 11 semiconductors with no atom heavier than tellurium, r²SCAN's split-off energies were typically 5% under the measured ones (in Carrier and Wei, arXiv:cond-mat/0403409), while its gaps are usually too narrow, and its spin splittings have had only one test against measurement (Sakano et al., arXiv:1205.3005)."}, "notes": ["The bands, and so the gap, were made self-consistent with spin–orbit coupling, with no atom moved.", "The crystal has an inversion, which with time reversal keeps every level twofold, so no band's spins are split.", "Coordinates of k are in the reciprocal axes of the conventional cell."], "caution": "The crystal's structure or ground state is in some doubt; see the notes after the results.", "structure": {"cell": {"a": 19.836, "b": 6.886, "c": 13.158}, "sites": [["Ba", "8f", 0, 0.1681, 0.152], ["Ba", "16g", 0.1771, 0.1801, 0.8686], ["In", "8d", 0.4136, 0, 0], ["P", "8f", 0, 0.2128, 0.3998], ["P", "16g", 0.1593, 0.2054, 0.6215]], "relaxed_in": "r²SCAN+rVV10", "starting_structure": "a guess, made by putting other elements into another crystal's structure, and relaxing or resizing it with learned potentials"}, "values": {"r²SCAN_gap_without_the_coupling_eV": 0.92, "r²SCAN_gap_with_the_coupling_eV": 0.92, "valence_top_at": "zone-boundary point k = (1, 0, 0)", "conduction_bottom_at": "Γ", "valence_spin_splitting_meV": 0, "valence_spin_splitting_coefficient_α_eV_Å": 0, "conduction_spin_splitting_meV": 0, "conduction_spin_splitting_coefficient_α_eV_Å": 0}, "ground_state": {"method": "r²SCAN+rVV10", "program": "dft", "energy_above_hull_meV_per_atom": 27, "magnetic_order": "none"}, "notes_on_the_results": {"notes": ["Without the coupling, neither edge is a threefold level that lies clear of the other bands, so no split-off energy is given.", "The remaining notes are on the crystal's structure and ground state.", "The crystal lies 27 meV per atom above another structure of this formula, one built by analogy with a form of Ba₃InAs₃, in space group Pnma.", "At its size, the gap in r²SCAN+rVV10 is typically 20 to 40% too narrow, by our tests, and can be under half the real one."]}, "run_times": {"this_property": ["r²SCAN single point (28 atoms, 12 k-points): 23 s on 4 vCPUs (Intel Xeon).", "r²SCAN single point (28 atoms, 48 k-points): 7 s on 16 vCPUs (AMD EPYC).", "r²SCAN single point with band energies, 2 runs (28 atoms, 45 k-points): 21 s (bands at 8 k-points) and 54 s (bands at 49 k-points) on 16 vCPUs (Intel Xeon).", "r²SCAN+SOC single point with band energies (28 atoms, 16 k-points, with a search for the band edges over many further k-points): 71 s on 16 vCPUs (Intel Xeon).", "Together these used 42 vCPU-minutes."]}}